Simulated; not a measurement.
{"formula": "GaTaO4", "space_group": "Cmmm", "property": "Bader charges", "method": {"name": "r²SCAN, with Bader's analysis of the density", "program": "our DFT code", "known_error": "In our tests on over 100 crystals, our DFT code's and VASP's mean charges of an element differed by 0.01 e in the median, and by about 0.3 e at most, in perchlorates, where our DFT code's match a calculation with all the electrons."}, "notes": ["A Bader charge is not an oxidation state: in a salt it's usually smaller, and in an alloy it also counts how the atoms share the space.", "Our own script averages the atoms' charges, and gives any maximum of the density on a bond between two like atoms of a non-metal or metalloid to those atoms.", "The values leave out spin–orbit coupling.", "The remaining notes are on the crystal's structure and ground state.", "The gap in r²SCAN is typically 20 to 30% too narrow, by our tests."], "caution": "The crystal's structure or ground state is in some doubt; see the notes after the results.", "structure": {"cell": {"a": 6.472, "b": 6.667, "c": 3.025}, "sites": [["Ga", "2a", 0, 0, 0], ["Ta", "2c", 0.5, 0, 0.5], ["O", "4h", 0.1956, 0, 0.5], ["O", "4i", 0, 0.3061, 0]], "relaxed_in": "r²SCAN", "starting_structure": "a calculated one from the Alexandria database"}, "values": {"mean_charges_e": {"Ga": 2.05, "Ta": 3.05, "O": -1.27}, "mean_basin_volumes_Å3": {"Ga": 7.1, "Ta": 8.9, "O": 12.3}}, "ground_state": {"method": "r²SCAN", "program": "our DFT code", "energy_above_hull_meV_per_atom": 30, "magnetic_order": "none"}, "notes_on_the_results": {"notes": ["The remaining notes are on the crystal's structure and ground state.", "The crystal lies 30 meV per atom above another structure of this formula, one built by analogy with a form of InTaO₄, in space group P2/c."]}, "run_times": {"this_property": ["Our DFT code, r²SCAN single point with Bader charges (6 atoms, 576 k-points): 8 s on 4 vCPUs (AMD EPYC)."]}}